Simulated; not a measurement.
{"formula": "CaLaAuSi3", "space_group": "Fmmm", "property": "orbital make-up of the electronic states", "method": {"name": "r²SCAN, with Löwdin's projections of the states", "program": "our DFT code", "known_error": "In our tests on 61 crystals, our DFT code and VASP agreed within 0.05 eV on a centre and 1 point on a share nine times in ten, but another choice of orbitals often changes a share by 10 to 60% of itself, and typically moves a centre by 0.1 eV, or by 0.3 for an early metal's d and 0.7 for a metal's p."}, "notes": ["Our DFT code projects the states on free atoms' orbitals, made orthogonal by Löwdin's method, and our own script averages over energy, so counts and shares are approximate.", "A shell's centre is the mean energy of the middle 80% of its filled states, over all its element's atoms, and its marks are the means around their 10% and 90% points. Its count includes its share of the bonds, so a formally empty shell has one too.", "Energies are from the Fermi level, and states are counted down to −12 eV, or −17 for La 5d and Si 3p. A shell may have gaps between its marks, so its centre is a mean and needn't be a level. Weight in a distant band can pull a mark far out, and the centre too.", "Densities of states are of both spins, and are converged to about 5%, except beside narrow peaks and in dips. Those at the Fermi level are averaged over about 0.1 eV, so beside a steep edge they take in its tail.", "The rest of the states lies in shells that aren't named, such as most elements' outer s, or in no orbital, as between the atoms. Most metals' empty p shells aren't projected on, so their neighbours' counts and shares take in part of that weight.", "The empty d shell of Ca is projected on for the shares, and not for the counts.", "The d shells of Ca and La are wide enough to take in part of the neighbours' states, so their weight in the filled states and at the Fermi level can be too high.", "The f shell of La is empty in the free atom, so its count is mixed in from other states, and its weight in the filled states and at the Fermi level depends much on the projection.", "These states are calculated without spin–orbit coupling, which would split Au 5d."], "structure": {"cell": {"a": 8.263, "b": 8.847, "c": 14.355}, "sites": [["Ca", "8f", 0.25, 0.25, 0.25], ["La", "8h", 0, 0.2444, 0], ["Au", "8i", 0, 0, 0.3306], ["Si", "8i", 0, 0, 0.1632], ["Si", "16n", 0.247, 0, 0.082]], "relaxed_in": "r²SCAN", "starting_structure": "a calculated one from the Open Quantum Materials Database"}, "values": {"filled_shells": {"La 5d": {"electrons_per_atom": 2.3, "centre_eV": -2.61, "lower_mark_eV": -8.1, "upper_mark_eV": -0.3}, "La 4f": {"electrons_per_atom": 0.2, "centre_eV": -2.17, "lower_mark_eV": -6.3, "upper_mark_eV": -0.3}, "Au 5d": {"electrons_per_atom": 9.6, "centre_eV": -5.8, "lower_mark_eV": -7.0, "upper_mark_eV": -4.4}, "Si 3p": {"electrons_per_atom": 3.1, "centre_eV": -3.5, "lower_mark_eV": -7.5, "upper_mark_eV": -1.2}}, "states_at_the_fermi_level_per_eV_per_atom": 0.38, "mean_states_per_eV_per_atom_in_ranges_from_the_fermi_level": {"−1.5 to 0 eV": 0.33, "−0.3 to 0 eV": 0.36, "0 to 0.3 eV": 0.36, "0 to 1.5 eV": 0.45}, "shares_at_the_fermi_level_percent": {"La 5d": 38, "Si 3p": 20, "Ca 3d": 20, "La 4f": 3, "Au 5d": 3, "the rest": 16}, "states_at_the_fermi_level_per_eV_per_atom_of_its_element": {"Ca 3d": 0.46, "La 5d": 0.86, "La 4f": 0.077, "Au 5d": 0.059, "Si 3p": 0.15}}, "ground_state": {"method": "r²SCAN", "program": "our DFT code", "energy_above_hull_meV_per_atom": 0, "magnetic_order": "none"}, "notes_on_the_results": {"notes": ["Within 1.5 eV of the Fermi level the density of states, per eV and atom and averaged over about 0.1 eV, is highest (0.80) at +1.30 eV. Within 1.5 eV of the Fermi level it is lowest (0.16) at −0.60 eV."]}, "run_times": {"this_property": ["Our DFT code, r²SCAN single point with density of states, 2 runs (12 atoms, 7×7×7 k-mesh, 12×12×12 k-mesh for the density of states): 39 to 55 s each on 16 vCPUs (AMD EPYC).", "Of these, the runs added for the analysis of the shells (methods run: r²SCAN) used 10 vCPU-minutes.", "Of these, the runs added for the analysis of the Fermi level (methods run: r²SCAN) used 15 vCPU-minutes.", "A calculation may also rest on runs that weren't added for it."]}}